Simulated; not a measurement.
{"formula": "Cd2SnO4", "space_group": "Pbam", "property": "the gap, split-off energies, and Rashba and valley splittings of an insulator", "method": {"name": "a study of the band edges with spin–orbit coupling, starting from the crystal as relaxed in r²SCAN", "program": "dft", "settings": {"functional": "r2SCAN"}, "run_in": "r²SCAN with spin–orbit coupling", "as_run": ["The DFT code calculated the crystal again in r²SCAN with spin–orbit coupling, self-consistently and with no atom moved."], "in_general": "The DFT code finds the band edges self-consistently with spin–orbit coupling, on the ground state's structure. A Rashba or other linear coefficient is half the slope at which the spins' branches part, from where time reversal joins them. In r²SCAN, split-off energies lie typically 5% under the measurements in Carrier and Wei (arXiv:cond-mat/0403409). One giant Rashba splitting matches Sakano's photoemission (arXiv:1205.3005). The gaps are too narrow. The DFT code gives the levels and spins. Our own scripts take their differences and slopes, and take the crystal field out of a split-off energy by Hopfield's model."}, "notes": ["The DFT code calculated the crystal again in r²SCAN with spin–orbit coupling, self-consistently and with no atom moved.", "The crystal has an inversion, which with time reversal keeps every level twofold, so no band's spins are split."], "structure": {"cell": {"a": 5.586, "b": 9.935, "c": 3.2}, "sites": [["Cd", "4g", 0.06, 0.3233, 0], ["Sn", "2b", 0, 0, 0.5], ["O", "4g", 0.2343, 0.0408, 0], ["O", "4h", 0.1361, 0.8082, 0.5]], "relaxed_in": "r²SCAN", "starting_structure": "a measured one from the Crystallography Open Database"}, "values": {"band_gap_with_spin–orbit_coupling_in_r²SCAN_in_eV": 1.13, "split-off_energy_of_the_valence_edge_in_r²SCAN_in_eV": null, "spin_splitting_at_the_valence_edge_in_r²SCAN_in_meV": 0, "linear_coefficient_of_the_valence_edge's_spin_splitting_in_r²SCAN_in_eV_Å": 0, "share_of_Rashba's_pattern_in_the_valence_edge's_spins_in_r²SCAN_in_%": 0, "share_of_the_valence_edge's_spins_on_one_axis_in_r²SCAN_in_%": null, "overall_share_of_the_valence_edge's_spins_on_one_axis_in_r²SCAN_in_%": null, "split-off_energy_of_the_conduction_edge_in_r²SCAN_in_eV": null, "spin_splitting_at_the_conduction_edge_in_r²SCAN_in_meV": 0, "linear_coefficient_of_the_conduction_edge's_spin_splitting_in_r²SCAN_in_eV_Å": 0, "share_of_Rashba's_pattern_in_the_conduction_edge's_spins_in_r²SCAN_in_%": 0, "share_of_the_conduction_edge's_spins_on_one_axis_in_r²SCAN_in_%": null, "overall_share_of_the_conduction_edge's_spins_on_one_axis_in_r²SCAN_in_%": null, "valley_splitting_of_the_valence_edge_in_r²SCAN_in_meV": 0}, "notes_on_the_results": {"notes": ["Band gap with the coupling: 1.13 eV, indirect, from a point near k = (0, 0.17, 0.5) to Γ, against 1.13 eV without it. At the conduction edge's k-point the direct gap is only 18 meV wider. Here k is in the reciprocal axes of the conventional cell.", "Without the coupling, neither edge is a threefold level that lies clear of the other bands, so no split-off energy is given."]}, "run_times": {"this_calculation": ["r²SCAN+SOC single point with band energies (14 atoms, 60 k-points, with a search for the band edges over many further k-points): 14 s on 16 vCPUs (AMD EPYC)."]}}